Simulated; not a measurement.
{"formula": "BaWO4", "space_group": "I4_1/a", "property": "the electronic and static permittivities, Born charges and optical vibrations at Γ", "method": {"name": "the dielectric response, starting from the crystal as relaxed in PBE+D3", "program": "our DFT code", "run_in": "PBE+D3", "as_run": ["Our DFT code calculated the response to a field and the vibrations at Γ by perturbation theory in PBE+D3, for the relaxed crystal."], "by_quantity": ["birefringence: PBE+D3, of the electrons alone, at long wavelengths; in size", "refractive index: PBE+D3, of the electrons alone, at long wavelengths"], "in_general": "Perturbation theory gives the electronic permittivity and, except in most magnets, the Born charges. Where it can't take the ground state's functional, another stands in. Harmonic vibrations give the ions' part. Against measurements, r²SCAN's electronic permittivity was typically 5% off (HSE06's 2%), at worst 31% high or 66% low, and the top frequency 3%. Across 120 crystals, r²SCAN's static permittivity was typically 4% off below 20, and 21% above. Our DFT code gives the electrons' response and force constants. A repeat uses VASP. Our own scripts take slopes where runs give only forces or Berry phases, impose symmetry and sum rules, find the modes, and apply Gonze and Lee's formulas."}, "notes": ["Our DFT code calculated the response to a field and the vibrations at Γ by perturbation theory in PBE+D3, for the relaxed crystal."], "structure": {"origin_choice": 2, "cell": {"a": 5.645, "c": 12.714}, "sites": [["Ba", "4a", 0, 0.25, 0.125], ["W", "4b", 0, 0.25, 0.625], ["O", "16f", 0.1253, 0.0179, 0.7037]], "relaxed_in": "PBE+D3", "starting_structure": "a calculated one from the Materials Project"}, "values": {"electronic_permittivity": 3.44, "static_permittivity": 9.3, "refractive_index": 1.855, "birefringence": 0.0, "lowest_optical_vibration_at_Γ_in_cm⁻¹": 63, "highest_vibration_at_Γ_without_the_longitudinal_shift_in_cm⁻¹": 911, "highest_vibration_at_Γ_with_the_longitudinal_shift_in_cm⁻¹": 911}, "notes_on_the_results": {"notes": ["Electronic permittivity ε∞, with the ions held: 3.44 in the plane of a and b and 3.44 along c, with a mean of 3.44. Well below the gap and above the vibrations, the mean gives a refractive index of 1.855, and the birefringence is 0.000.", "Born charges in e, as means over directions: Ba +3.05, W +3.90, O −1.74 (principal values −3.20, −1.14 and −0.87).", "Static permittivity, with the ions free and the cell held: 9.87 in the plane of a and b and 8.23 along c, with a mean of 9.32. Of the 5.88 that the ions add to the mean, 2.87 comes from the vibration at 100 cm⁻¹ (kinetic energy 46% O, 42% Ba and 12% W), 1.00 from that at 110 cm⁻¹ (63% Ba and 31% W) and 0.54 from that at 129 cm⁻¹ (62% O, 22% Ba and 16% W). The polar vibrations' mean frequency, weighted by what each adds and taken over inverse squares, is 120 cm⁻¹.", "Optical vibrations at Γ, without the longitudinal shift, run from 63 to 911 cm⁻¹, and number 33. The lowest one's kinetic energy is 73% W, 15% O and 12% Ba, and the highest one's 100% O. With the field that a long polar wave brings, the polar vibrations reach 876 cm⁻¹ at most, so the highest frequency is still the 911 of one that isn't polar."]}, "run_times": {"this_calculation": ["Our DFT code, PBE+D3 DFPT Γ-point phonons, permittivity and Born charges with their ground state (12 atoms, 4×4×4 k-mesh): 1.7 min on 16 vCPUs (Intel Xeon)."]}}